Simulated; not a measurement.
{"formula": "La4PtN2Te2", "space_group": "C2/m", "property": "refractive index and optical absorption", "method": {"name": "r²SCAN+rVV10 by independent particles, moved to HSE06's gap, without excitons, local fields, phonons or spin–orbit coupling", "program": "dft", "known_error": "In our tests on 54 crystals with direct gaps over 1.2 eV, it missed the refractive index measured below the gap by 3% on average, while Abbe numbers were about a quarter too high, and absorption near the edge was often only half the measured."}, "notes": ["If p, d or f levels of Pt and Te form a band edge, spin–orbit coupling mixes them, which can brighten a weak or forbidden transition, though not one that parity forbids, and can shrink the spread between polarisations. r²SCAN+rVV10 misplaces the f levels of La, so the transitions from or to them are unreliable.", "The onsets share the error of HSE06's gap. In our tests on nine compounds of Pd, Pt or Ir without moments, none an oxide, fluoride or chloride, HSE06 missed the measured gap by 0.3 eV on average, either way.", "Coordinates of k are in the reciprocal axes of the conventional cell.", "The remaining notes are on the crystal's structure and ground state.", "Without spin–orbit coupling, a narrow gap in r²SCAN+rVV10 of a compound of Sb, Te, Hg or Tl can be too wide as well as too narrow.", "With spin–orbit coupling a gap in r²SCAN+rVV10 is usually too narrow, so it needn't be nearer the real one than the gap without."], "caution": "Some of these results are doubtful; see the notes after them.", "structure": {"cell": {"a": 15.947, "b": 4.184, "c": 7.592, "beta": 109.61}, "sites": [["La", "4i", 0.2121, 0, 0.1589], ["La", "4i", 0.4625, 0, 0.2358], ["Pt", "2a", 0, 0, 0], ["N", "4i", 0.3274, 0, 0.0185], ["Te", "4i", 0.1299, 0, 0.5312]], "relaxed_in": "r²SCAN+rVV10", "starting_structure": "a calculated one from the Alexandria database"}, "values": {"refractive_index_at_long_wavelengths": 3.16, "electronic_permittivity": 9.98, "refractive_index_at_589_nm": 3.6, "refractive_index_at_589_nm_by_polarisation": {"at 4° from c": 3.35, "nearly perpendicular to the bc plane": 3.67, "along b": 3.8}, "birefringence_at_long_wavelengths": 0.243, "birefringence_at_589_nm": 0.448, "abbe_number": null, "onset_of_direct_absorption_at_1_per_μm_eV": 1.36, "onset_above_band_gap_eV": 0.04, "onset_of_direct_absorption_at_10_per_μm_eV": 1.98, "direct_absorption_at_589_nm_per_μm": 15, "efficiency_of_an_ideal_solar_cell_0.5_μm_thick_by_direct_absorption_percent": 31.6}, "ground_state": {"method": "r²SCAN+rVV10", "program": "dft", "energy_above_hull_meV_per_atom": 65, "magnetic_order": "none"}, "notes_on_the_results": {"notes": ["Every transition is moved up by 0.25 eV, which makes the least direct gap 1.35 eV, as in HSE06. The band gap in HSE06 is 1.32 eV, and without phonons nothing is absorbed between the two.", "The transition across r²SCAN+rVV10's least direct gap, at the zone-boundary point k = (0, 0, 0.5), is weak: its Kane energy 2|p|²/m is 0.77 eV, as a mean over polarisations. The first transition at that point whose mean Kane energy is 1 eV or more lies 2.31 eV higher.", "Some polarisation reaches 1 per μm at 1.35 eV, and at 1.62 eV all of them do, a spread of 0.27 eV. The first polarisation lies at 30° from c and the last along b, 90° apart.", "Up to 8 eV, the mean ε₂, smoothed by 0.1 eV, has peaks of 12 at 3.3 eV and 12 at 4.6 eV.", "Light of 589 nm lies above the direct gap, so the index there is the real part of a complex one, which we haven't tested and which can change fast with the wavelength. The mean index rises by 0.2797 from 656 to 486 nm, for an Abbe number of 9.3, which doesn't count, since the crystal absorbs at or near those wavelengths.", "Sunlight (AM1.5G) offers 35.5 mA/cm² above the band gap of 1.32 eV, of which a film 500 nm thick on a mirror, with no reflection at its front, absorbs 33.8. With only the radiative loss of a perfect absorber with that gap, a film's efficiency would be 31.6%.", "Spin–orbit coupling, which is left out, narrows the least direct gap by 0.17 eV, and may move the onsets by as much."]}, "run_times": {"this_property": ["HSE06 single point with band energies (9 atoms, 80 k-points, bands at 5 k-points): 23 s on 16 vCPUs (AMD EPYC).", "r²SCAN+rVV10 single point with independent-particle optics (9 atoms, 80 k-points, 149 bands, k·p interpolation between the k-points): 71 s on 4 vCPUs (AMD EPYC).", "r²SCAN+rVV10 single point with independent-particle optics (9 atoms, 80 k-points, 1 k-point for the optics, 68 empty bands): 34 s on 4 vCPUs (AMD EPYC).", "Together these used 13 vCPU-minutes."]}}